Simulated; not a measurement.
{"formula": "GdRuIrGe2", "space_group": "I-4m2", "property": "band gap", "method": {"name": "HSE06, without phonons or spin–orbit coupling", "program": "dft", "known_error": "In our tests HSE06 closed several narrow gaps, of up to 0.3 eV, and an optical one of 0.75 eV. A zero can also be false where the real crystal has a lower symmetry."}, "notes": ["The remaining notes are on the crystal's structure and ground state.", "r²SCAN can choose the wrong magnetic order in a metal."], "caution": "The crystal's structure or ground state is in some doubt; see the notes after the results.", "structure": {"cell": {"a": 4.202, "c": 10.046}, "sites": [["Gd", "2a", 0, 0, 0], ["Ru", "2c", 0, 0.5, 0.25], ["Ir", "2d", 0, 0.5, 0.75], ["Ge", "4e", 0, 0, 0.3732]], "relaxed_in": "r²SCAN", "starting_structure": "a guess, made by putting other elements into another crystal's structure, and relaxing or resizing it with learned potentials"}, "values": {"band_gap_eV": 0.0}, "ground_state": {"method": "r²SCAN", "program": "dft", "energy_above_hull_meV_per_atom": 0, "band_gap_eV": 0.0, "band_gap_with_spin_orbit_eV": 0.0, "magnetic_order": "antiferromagnetic", "kind_of_order_is_decided_in_this_method": false}, "notes_on_the_results": {"notes": ["The remaining notes are on the crystal's structure and ground state.", "The magnetic order is undecided, since the lowest states are too close to rank with confidence."]}, "run_times": {"this_property": ["HSE06 single point with band energies, 2 runs (10 atoms, 100 k-points, bands at 9 k-points, spin-polarised): 1.8 to 2.6 min each on 16 vCPUs (Intel Xeon).", "PBEsol+U single point, 2 runs (10 atoms, 25 k-points, spin-polarised): 10 to 17 s each on 4 vCPUs (Intel Xeon).", "PBEsol+U search for the lowest filling of the orbitals (10 atoms, 25 k-points, spin-polarised, light settings): 16 s on 4 vCPUs (Intel Xeon).", "Together these used 73 vCPU-minutes."]}}